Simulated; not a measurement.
{"formula": "Hf2TeS6", "space_group": "C2/m", "property": "electronic permittivity and Born charges", "method": {"name": "HSE06 perturbation theory, with the ions held, on the structure from r²SCAN+rVV10", "program": "dft", "known_error": "In our tests of HSE06 on 19 crystals without moments, the electronic permittivity was typically 2% from the measured one, and at worst 35% too low."}, "notes": ["The indices and the reflectance, at normal incidence, hold well below the gap and above the vibrations, and the polarisability is by Clausius and Mossotti's relation. A single permittivity is a mean over directions, and the single index and the reflectance follow from the mean electronic permittivity. The principal indices are listed lowest first, and the birefringence is their spread.", "Tensors have x along a and y in the plane of a and b, and a Born tensor is that of the atom at its site's listed position, with a row for each direction of the field. An element's sites are numbered in the structure's order.", "The structure's stability wasn't tested in HSE06.", "The values leave out spin–orbit coupling.", "The remaining notes are on the crystal's structure and ground state.", "The gap in r²SCAN+rVV10 is typically 20 to 30% too narrow, by our tests."], "caution": "Some of these results are doubtful; see the notes after them.", "structure": {"cell": {"a": 16.123, "b": 3.676, "c": 7.354, "beta": 102.36}, "sites": [["Hf", "4i", 0.3307, 0, 0.6625], ["Te", "2a", 0, 0, 0], ["S", "4i", 0.1673, 0, 0.0951], ["S", "4i", 0.1698, 0, 0.5785], ["S", "4i", 0.4932, 0, 0.7389]], "relaxed_in": "r²SCAN+rVV10", "starting_structure": "a calculated one from the Alexandria database"}, "values": {"electronic_permittivity": 8.46, "refractive_index": 2.91, "principal_refractive_indices": [2.136, 3.207, 3.247], "birefringence": 1.111, "reflectance_below_the_gap": 0.239, "electronic_polarisability_Å3_per_formula_unit": 36.2, "electronic_permittivity_tensor": [[7.15, 0, 2.96], [0, 10.3, 0], [2.96, 0, 7.96]], "born_charges_e": [{"site": "Hf", "mean": 5.04, "tensor": [[3.86, 0, 3.04], [0, 6.26, 0], [2.86, 0, 5.0]]}, {"site": "Te", "mean": 6.11, "tensor": [[4.42, 0, 2.66], [0, 9.28, 0], [2.79, 0, 4.64]]}, {"site": "S1", "mean": -2.58, "tensor": [[-2.14, 0, -1.84], [0, -3.12, 0], [-1.25, 0, -2.49]]}, {"site": "S2", "mean": -2.73, "tensor": [[-2.2, 0, -1.55], [0, -3.34, 0], [-1.44, 0, -2.64]]}, {"site": "S3", "mean": -2.79, "tensor": [[-1.73, 0, -0.98], [0, -4.44, 0], [-1.57, 0, -2.19]]}]}, "ground_state": {"method": "r²SCAN+rVV10", "program": "dft", "energy_above_hull_meV_per_atom": 71, "magnetic_order": "none"}, "notes_on_the_results": {"notes": ["Those differ slightly, which adds to the error of any difference between the runs, and can by itself fail a check.", "The field's first k-mesh was too coarse, so HSE06's response is from a finer one.", "Light that passes straight through the layers has indices of 3.207 and 3.246, which differ by 0.039.", "Where the gap without exact exchange is narrow or closed, as it is here, HSE06's electronic permittivity can be far off."]}, "run_times": {"this_property": ["HSE06 single point (9 atoms, 25 k-points): 17 s on 16 vCPUs (Intel Xeon).", "HSE06 DFPT permittivity and Born charges with their ground state (9 atoms, 25 k-points): 12 min on 16 vCPUs (Intel Xeon).", "r²SCAN DFPT permittivity and Born charges with their ground state (9 atoms, 25 k-points): 3.1 min on 4 vCPUs (Intel Xeon).", "r²SCAN DFPT permittivity and Born charges with their ground state (9 atoms, 80 k-points, further k-points of its own for the field's response): 30 s on 16 vCPUs (AMD EPYC).", "HSE06 DFPT permittivity and Born charges with their ground state (9 atoms, 96 k-points, further k-points of its own for the field's response): 3.6 min on 32 vCPUs (Intel Xeon).", "Together these used 5.4 vCPU-hours."]}}